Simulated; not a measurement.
{"formula": "ScPd4Sb", "space_group": "C2/m", "property": "Bader charges", "method": {"name": "r²SCAN, with Bader's analysis of the density", "program": "our DFT code", "known_error": "In our tests on over 100 crystals, our DFT code's and VASP's mean charges of an element differed by 0.01 e in the median, and by about 0.3 e at most, in perchlorates, where our DFT code's match a calculation with all the electrons."}, "notes": ["Sites are numbered by element in the order of the structure's list, and are given only where an element's atoms differ by 0.05 e or more.", "A Bader charge is not an oxidation state: in a salt it's usually smaller, and in an alloy it also counts how the atoms share the space.", "Our own script averages the atoms' charges, and gives any maximum of the density on a bond between two like atoms of a non-metal or metalloid to those atoms.", "Electrons between the atoms, as in an electride, count as an atom's unless the density has a maximum there.", "The values leave out spin–orbit coupling."], "structure": {"cell": {"a": 4.755, "b": 8.845, "c": 4.779, "beta": 99.11}, "sites": [["Sc", "2a", 0, 0, 0], ["Pd", "4g", 0, 0.3378, 0], ["Pd", "4h", 0, 0.1633, 0.5], ["Sb", "2d", 0, 0.5, 0.5]], "relaxed_in": "r²SCAN", "starting_structure": "a calculated one from the Alexandria database"}, "values": {"mean_charges_e": {"Sc": 1.64, "Pd": -0.48, "Sb": 0.29}, "charges_of_unlike_sites_e": {"Pd1": -0.53, "Pd2": -0.43}, "mean_basin_volumes_Å3": {"Sc": 10.1, "Pd": 17.6, "Sb": 18.6}}, "ground_state": {"method": "r²SCAN", "program": "our DFT code", "energy_above_hull_meV_per_atom": 71, "magnetic_order": "none"}, "run_times": {"this_property": ["Our DFT code, r²SCAN single point with Bader charges (6 atoms, 972 k-points): 47 s on 4 vCPUs (Intel Xeon)."]}}